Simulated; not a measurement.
{"formula": "CaLa2FeO6", "space_group": "C2/m", "property": "refractive index and optical absorption", "method": {"name": "r²SCAN+U by independent particles, moved to HSE06's gap, without excitons, local fields, phonons or spin–orbit coupling", "program": "dft", "known_error": "We have no test on magnets, and in our tests on 54 other crystals with direct gaps over 1.2 eV, it missed the refractive index measured below the gap by 3% on average."}, "notes": ["The onsets share the error of HSE06's gap. In our tests on 44 magnetic insulators of 3d metals, HSE06 missed the measured gap, mostly an edge of absorption, by 0.7 eV on average, and was usually too wide.", "The remaining notes are on the crystal's structure and ground state.", "In our tests on oxides, the gap in r²SCAN with a U missed measured ones by 0.5 eV on average, and was about as often too wide as too narrow.", "r²SCAN+U can choose the wrong magnetic order, or give one to a crystal that really has none."], "caution": "Some of these results are doubtful; see the notes after them.", "structure": {"cell": {"a": 9.909, "b": 5.538, "c": 5.704, "beta": 121.24}, "sites": [["Ca", "2a", 0, 0, 0], ["La", "4i", 0.2426, 0, 0.7312], ["Fe", "2d", 0, 0.5, 0.5], ["O", "4i", 0.2621, 0, 0.1514], ["O", "8j", 0.0621, 0.2654, 0.3408]], "relaxed_in": "r²SCAN+U (U = 2.5 eV on Fe)", "starting_structure": "a calculated one from the Materials Project"}, "values": {"refractive_index_at_long_wavelengths": 2.21, "electronic_permittivity": 4.89, "refractive_index_at_589_nm": 2.34, "refractive_index_at_589_nm_by_polarisation": {"at 49° from a": 2.15, "nearly perpendicular to the ac plane": 2.39, "at 18° from c": 2.48}, "birefringence_at_long_wavelengths": 0.246, "birefringence_at_589_nm": 0.339, "abbe_number": null, "onset_of_direct_absorption_at_1_per_μm_eV": 2.42, "onset_above_band_gap_eV": 0.2, "onset_of_direct_absorption_at_10_per_μm_eV": 3.04, "direct_absorption_at_589_nm_per_μm": 0, "efficiency_of_an_ideal_solar_cell_0.5_μm_thick_by_direct_absorption_percent": 11.7}, "ground_state": {"method": "r²SCAN+U", "program": "dft", "energy_above_hull_meV_per_atom": 71, "magnetic_order": "antiferromagnetic"}, "notes_on_the_results": {"notes": ["Every transition is moved up by 1.21 eV, which makes the least direct gap 2.37 eV, as in HSE06. The band gap in HSE06 is 2.22 eV, and without phonons nothing is absorbed between the two.", "The transition across r²SCAN+U's least direct gap is forbidden or nearly so: its Kane energy 2|p|²/m is under 0.01 eV. No transition at that point up to 3.0 eV higher has a mean Kane energy of 1 eV.", "Some polarisation reaches 1 per μm at 2.39 eV, and at 2.90 eV all of them do, a spread of 0.51 eV. The first polarisation lies at 14° from c and the last at 42° from b, 83° apart.", "Up to 9 eV, the mean ε₂, smoothed by 0.1 eV, has 5 peaks, of which the lowest in energy and the most prominent are 2.1 at 3.2 eV, 2.2 at 3.7 eV, 3.8 at 5.0 eV and 4.0 at 5.6 eV.", "The mean index rises by 0.1308 from 656 to 486 nm, for an Abbe number of 10.3, which doesn't count, since the crystal absorbs at or near those wavelengths.", "Sunlight (AM1.5G) offers 10.3 mA/cm² above the band gap of 2.22 eV, of which a film 500 nm thick on a mirror, with no reflection at its front, absorbs 6.7 by direct transitions. With only the radiative loss of a perfect absorber with that gap, a film's efficiency would be 11.7%. That is as uncertain as the absorption near the edge.", "The shift exceeds the gap that it corrects, so the strength of the absorption near the edge is uncertain. Where that absorption is strong, the index is uncertain too, even at long wavelengths. In a magnet one shift for all transitions is crude, and those within an ion's own shell, which colour many such crystals, are missing. r²SCAN+U misplaces the f levels of La, so the transitions from or to them are unreliable.", "The remaining notes are on the crystal's structure and ground state.", "The crystal's relaxation began in space group P-1 with 10 atoms in the primitive cell, and ended within 0.03 Å of the higher symmetry of space group C2/m."]}, "run_times": {"this_property": ["HSE06 single point with band energies (20 atoms, 24 k-points, bands at 5 k-points, spin-polarised): 38 s on 16 vCPUs (AMD EPYC).", "r²SCAN+U single point with independent-particle optics (20 atoms, 175 k-points, 211 bands, k·p interpolation between the k-points, spin-polarised): 2.8 min on 16 vCPUs (AMD EPYC).", "r²SCAN+U single point with independent-particle optics (20 atoms, 175 k-points, 1 k-point for the optics, 94 empty bands, spin-polarised): 90 s on 16 vCPUs (AMD EPYC).", "Together these used 79 vCPU-minutes."]}}